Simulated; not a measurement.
{"formula": "ScMgAg4", "space_group": "C2/m", "property": "relaxed structure and formation energy", "method": {"name": "r²SCAN", "program": "dft", "known_error": "On alloys and other crystals with few anions or none in our tests, it missed measured formation enthalpies by 0.05 eV per atom and volumes by 1.5% on average. Its competing phases and elements may have used any of our builds. Put on one zero, their energies agreed within 0.13 meV per atom in nine of ten, but about one magnetic run in fifty ended in another state."}, "notes": ["A learned potential took the relaxation's first steps, and DFT finished it. No distortion of lower symmetry was looked for, except any that an order of spins or orbitals brings, so the crystal may be unstable against one.", "The hull is built from a list of measured and predicted phases of these elements, in the same method. Most of those were relaxed by a learned potential and then loosely by DFT, which in a few left the potential's cell as it was.", "In our tests the cohesive energies of 22 transition metals missed by 0.4 eV per atom on average, and a compound carries its elements' errors in proportion.", "The states at the Fermi level are averaged over about 0.1 eV.", "A label such as Ag1 counts that element's sites, in the structure's order.", "The formation energy is relative to hcp Sc (ferromagnetic in r²SCAN, unlike the real metal; the moments lower that metal by about 40 meV per Sc atom), hcp Mg and fcc Ag.", "Our list of phases has no other structure of this formula, so none was compared."], "values": {"formation_energy_eV_per_atom": -0.192, "energy_above_hull_meV_per_atom": 33, "cohesive_energy_eV_per_atom": 3.06, "band_gap_eV": 0.0, "states_at_fermi_level_per_eV_per_atom": 0.45, "unenhanced_sommerfeld_coefficient_mJ_per_K2_per_mol_of_atoms": 1.07, "density_g_per_cm3": 7.61, "volume_Å3_per_atom": 18.21, "magnetic_order": "none", "dimensions_of_bonding": 3, "is_polar": false, "nearest_neighbours_Å": {"Mg–Ag": 2.84, "Ag–Ag": 2.88, "Sc–Ag": 2.9}, "neighbours": {"Sc": "10 Ag (8 at 2.90 and 2 at 2.99 Å), 2 Mg at 3.42 Å and 2 Sc at 3.55 Å", "Mg": "10 Ag (4 at 2.84, 4 at 2.89 and 2 at 3.03 Å)", "Ag1": "6 Ag at 2.88 to 3.35 Å, 2 Mg at 2.89 Å and 3 Sc (2 at 2.90 and 1 at 2.99 Å)", "Ag2": "3 Mg (2 at 2.84 and 1 at 3.03 Å), 6 Ag (4 at 2.88, 1 at 2.99 and 1 at 3.35 Å) and 2 Sc at 2.90 Å"}, "shortest_distances_of_other_pairs_Å": {"Mg–Mg": 3.55}, "lowest_mixture_of_other_formulas": [{"formula": "ScAg2", "space_group": "I4/mmm", "share_of_atoms": 0.5, "formation_energy_eV_per_atom": -0.292, "structure_is_from": "the Materials Project"}, {"formula": "MgAg3", "space_group": "Cmcm", "share_of_atoms": 0.333, "formation_energy_eV_per_atom": -0.13, "structure_is_by_analogy": true}, {"formula": "MgAg", "space_group": "Pm-3m", "share_of_atoms": 0.167, "formation_energy_eV_per_atom": -0.211, "structure_is_from": "the Materials Project"}], "energy_above_that_mixture_meV_per_atom": 33}, "structure": {"cell": {"a": 9.594, "b": 3.549, "c": 6.833, "beta": 110.11}, "sites": [["Sc", "2a", 0, 0, 0], ["Mg", "2c", 0, 0, 0.5], ["Ag", "4i", 0.3314, 0, 0.1703], ["Ag", "4i", 0.3363, 0, 0.6629]], "relaxed_in": "r²SCAN", "before_relaxation": {"source": "a calculated one from the Alexandria database", "space_group": "C2/m", "cell": {"a": 9.667, "b": 3.578, "c": 6.909, "beta": 110.21}, "sites": [["Sc", "2a", 0, 0, 0], ["Mg", "2c", 0, 0, 0.5], ["Ag", "4i", 0.3319, 0, 0.1704], ["Ag", "4i", 0.3375, 0, 0.6636]]}}, "notes_on_the_results": {"notes": ["No lower state came from starting with parallel or opposed spins."]}, "run_times": {"relaxation_and_ground_state": ["The learned potential PET-MAD, first guess at the structure, which DFT may not use (6 atoms): 14 s on 4 vCPUs (AMD EPYC).", "r²SCAN single point, 6 runs (6 atoms): from 16 s (288 k-points, spin-polarised, light settings) to 47 s (945 k-points) on 4 vCPUs (Intel Xeon), summing to 2.5 min.", "r²SCAN single point, 4 runs (12 atoms, 144 k-points, spin-polarised, light settings): 11 to 18 s each on 16 vCPUs, summing to 51 s.", "r²SCAN relaxation, 2 runs (6 atoms): 9 s (392 k-points, 6 steps) and 38 s (945 k-points, 5 steps) on 16 vCPUs (Intel Xeon).", "r²SCAN single point with band energies (6 atoms, 480 k-points, bands at 516 k-points): 11 s on 16 vCPUs (Intel Xeon).", "Together these used 40 vCPU-minutes."]}}